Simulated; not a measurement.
{"formula": "CdSnP2", "space_group": "I-42d", "property": "phonon spectrum", "method": {"name": "harmonic phonons by finite displacements in r²SCAN+rVV10", "program": "The DFT code for the forces and phonopy 4.13 for the interpolation, with our own scripts for the force constants and sums", "known_error": "In our tests of r²SCAN on insulators without moments, the highest optical frequency at Γ, without any longitudinal shift, was typically 1.3% from the measured one (91 crystals) and the entropy at 298 K 1.2% (62), with nine in ten within about 6 and 4%, but one soft polar mode was 30% too low."}, "notes": ["The force constants are from frozen waves at 4 distinct wavevectors, on a superlattice that is at least 11 Å across.", "The LO–TO splitting is from Born charges and ε∞ found by perturbation theory with r²SCAN.", "The optical frequencies at Γ are without the shift of the longitudinal modes.", "The sums over the modes are given whether or not the crystal survives to each temperature, and leave out anharmonicity and thermal expansion.", "An instability between the calculated wavevectors could be missed, as could a weak one to a uniform strain.", "The Debye temperature is that of a Debye spectrum with the same mean frequency, and can lie far from the usual one, which rests on the sound waves.", "The dispersion's lines are in the reciprocal axes of the conventional cell, and run from Γ up to the wave that doubles the primitive cell. A point with * is interpolated, which is least sure for the lowest branches, and can make a real mode imaginary. At ζ = 0 the longitudinal modes have their shift for that direction.", "Wavevectors q are in the reciprocal axes of the conventional cell.", "The values leave out spin–orbit coupling."], "caution": "The crystal's structure or ground state is in some doubt; see the notes after the results.", "values": {"has_imaginary_modes": false, "highest_frequency_cm-1": 360, "optical_frequencies_at_gamma_cm-1": [57, 57, 74, 76, 94, 94, 147, 147, 174, 277, 280, 280, 287, 299, 311, 311, 330, 338, 338, 339, 350], "highest_longitudinal_frequency_at_gamma_cm-1": 360, "frequencies_at_zone_boundary_cm-1": {"q = (1/2, 1/2, 0)": [48, 48, 51, 51, 59, 59, 85, 85, 133, 133, 159, 159, 278, 278, 281, 281, 313, 313, 324, 324, 338, 338, 344, 344], "q = (0, 0, 1)": [51, 51, 58, 58, 63, 63, 67, 67, 119, 119, 166, 166, 278, 278, 292, 292, 317, 317, 322, 322, 336, 336, 345, 345], "q = (1/2, 0, 1/2)": [54, 55, 62, 67, 69, 77, 90, 90, 118, 124, 146, 150, 268, 279, 282, 291, 303, 319, 327, 330, 334, 345, 346, 350]}, "dispersion_cm-1": {"(ζ, 0, 0)": {"ζ = 0": [0, 0, 0, 58, 58, 74, 76, 94, 94, 147, 148, 174, 277, 280, 287, 287, 299, 311, 326, 330, 338, 339, 349, 350], "ζ = 1/4*": [33, 39, 58, 60, 62, 72, 78, 92, 94, 145, 145, 166, 273, 280, 285, 288, 300, 312, 328, 328, 337, 343, 348, 350], "ζ = 1/2*": [52, 59, 60, 61, 72, 82, 86, 89, 112, 134, 139, 154, 268, 278, 283, 291, 304, 316, 328, 330, 334, 346, 347, 349], "ζ = 3/4*": [54, 59, 60, 62, 69, 71, 72, 76, 122, 124, 152, 160, 272, 277, 287, 293, 310, 319, 321, 330, 335, 342, 345, 346], "ζ = 1": [51, 51, 58, 58, 63, 63, 67, 67, 119, 119, 166, 166, 278, 278, 292, 292, 317, 317, 322, 322, 336, 336, 345, 345]}, "(ζ, ζ, 0)": {"ζ = 0": [0, 0, 0, 58, 58, 74, 76, 94, 94, 147, 148, 174, 277, 280, 287, 287, 299, 311, 326, 330, 338, 339, 349, 350], "ζ = 1/8*": [23, 28, 44, 58, 62, 73, 77, 93, 94, 146, 148, 170, 277, 278, 287, 287, 300, 311, 326, 328, 338, 342, 346, 352], "ζ = 1/4*": [41, 51, 56, 59, 68, 78, 82, 86, 91, 144, 149, 163, 275, 277, 285, 287, 302, 313, 326, 326, 337, 342, 347, 351], "ζ = 3/8*": [50, 52, 53, 57, 65, 65, 77, 89, 113, 142, 154, 160, 276, 276, 282, 285, 307, 314, 325, 325, 335, 341, 345, 347], "ζ = 1/2": [48, 48, 51, 51, 59, 59, 85, 85, 133, 133, 159, 159, 278, 278, 281, 281, 313, 313, 324, 324, 338, 338, 344, 344]}, "(0, 0, ζ)": {"ζ = 0": [0, 0, 0, 58, 58, 74, 76, 94, 94, 147, 147, 174, 280, 280, 287, 299, 301, 311, 311, 330, 338, 338, 339, 360], "ζ = 1/4*": [16, 16, 32, 58, 58, 73, 75, 90, 90, 151, 151, 170, 279, 279, 287, 298, 303, 312, 312, 330, 337, 337, 339, 359], "ζ = 1/2*": [31, 31, 59, 59, 60, 70, 73, 81, 81, 158, 158, 159, 279, 279, 288, 296, 308, 314, 314, 332, 337, 337, 338, 356], "ζ = 3/4*": [45, 45, 57, 57, 64, 65, 73, 73, 94, 141, 164, 164, 278, 278, 289, 294, 314, 316, 316, 328, 336, 336, 340, 351], "ζ = 1": [51, 51, 58, 58, 63, 63, 67, 67, 119, 119, 166, 166, 278, 278, 292, 292, 317, 317, 322, 322, 336, 336, 345, 345]}}, "density_of_states": {"bin_width_cm-1": 20, "percent_of_modes": [0, 1, 12, 14, 7, 2, 3, 9, 1, 0, 0, 0, 0, 8, 9, 8, 13, 12]}, "mean_frequency_cm-1": 202, "mean_frequency_by_element_cm-1": {"Cd": 99, "Sn": 136, "P": 286}, "debye_temperature_of_the_mean_frequency_K": 387, "widest_gap_cm-1": 94, "branch_groups": [{"branches": 12, "range_cm-1": [0, 174], "kinetic_energy_percent": {"Cd": 46, "Sn": 42, "P": 12}}, {"branches": 12, "range_cm-1": [268, 360], "kinetic_energy_percent": {"P": 88}}], "zero_point_energy_meV_per_atom": 37.5, "vibrational_free_energy_meV_per_atom": {"50 K": 37, "100 K": 32, "200 K": 13, "298 K": -16, "600 K": -147, "1000 K": -379}, "vibrational_entropy_J_per_K_mol_atoms": {"50 K": 5.0, "100 K": 12.2, "200 K": 24.1, "298 K": 32.7, "600 K": 49.2, "1000 K": 61.7}, "isochoric_heat_capacity_J_per_K_mol_atoms": {"50 K": 7.7, "100 K": 13.6, "200 K": 20.3, "298 K": 22.6, "600 K": 24.3, "1000 K": 24.7}, "isochoric_specific_heat_at_298_K_J_per_g_K": 0.308, "mean_on_site_force_constant_N_per_m": {"Cd": 95, "Sn": 186, "P": 161}, "rms_displacement_along_one_axis_at_298_K_Å": {"Cd": 0.12, "Sn": 0.096, "P": 0.099}, "rms_displacement_along_one_axis_at_0_K_Å": {"Cd": 0.045, "Sn": 0.039, "P": 0.05}, "rms_displacement_by_axis_at_298_K_Å": {"Cd": {"c": 0.122, "perpendicular to c": 0.118}, "Sn": {"c": 0.093, "perpendicular to c": 0.097}, "P": {"c": 0.101, "perpendicular to c": 0.099}}}, "measured": ["Measured: Debye temperature 264 K (chalcopyrite).", "Measured: standard entropy 150.7 J/(mol K).", "Measured: standard entropy 150.7 J/(mol K), or 37.67 J/(K·mol of atoms)."], "structure": {"cell": {"a": 5.91, "c": 11.553}, "sites": [["Cd", "4a", 0, 0, 0], ["Sn", "4b", 0, 0, 0.5], ["P", "8d", 0.2571, 0.25, 0.125]], "relaxed_in": "r²SCAN+rVV10", "starting_structure": "a calculated one from the Materials Project"}, "ground_state": {"method": "r²SCAN+rVV10", "program": "dft", "energy_above_hull_meV_per_atom": 0, "magnetic_order": "none"}, "notes_on_the_results": {"notes": ["The zone's boundary is listed only where a wave doubles the cell. The softest mode there has 67% of its kinetic energy on Cd, 18% on Sn and 16% on P. Cd moves furthest.", "The remaining notes are on the crystal's structure and ground state.", "At its size, the gap in r²SCAN+rVV10 is typically 20 to 40% too narrow, by our tests, and can be under half the real one."]}, "run_times": {"this_property": ["r²SCAN+rVV10 single point (8 atoms, 256 k-points): 13 s on 4 vCPUs (AMD EPYC).", "r²SCAN+rVV10 single point, 31 runs: from 8 s (8 atoms, 256 k-points) to 39 s (16 atoms, 128 k-points) on 16 vCPUs, summing to 10 min.", "r²SCAN DFPT permittivity and Born charges with their ground state (8 atoms, 147 k-points, further k-points of its own for the field's response): 35 s on 16 vCPUs (AMD EPYC).", "phonopy, phonon spectrum and thermal properties from given force constants (8 atoms): 3 s on 4 vCPUs (AMD EPYC).", "phonopy, phonon density of states from given force constants (8 atoms): 2 s on 4 vCPUs (AMD EPYC).", "phonopy, phonon dispersion from given force constants (8 atoms): 2 s on 4 vCPUs (AMD EPYC).", "Together these used 2.9 vCPU-hours."]}}